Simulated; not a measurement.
{"formula": "MoFe5Pt6", "space_group": "Immm", "property": "magnetic ground state among collinear orders", "method": {"name": "r²SCAN", "program": "dft", "known_error": "On metals of V to Ni other than oxides and halides in our tests, it told rightly whether a magnet has a net moment or is an antiferromagnet in 82 of 96, made strong magnets' net moments 14% too large on average, and gave moments to 13 of 22 that have no magnetic order. Its competing phases and elements may have used any of our builds. Put on one zero, their energies agreed within 0.13 meV per atom in nine of ten, but about one magnetic run in fifty ended in another state."}, "notes": ["The moments are spins alone, and a site's is that within a sphere whose radius is about 0.4 of its atom's shortest bond.", "A label such as Fe1 counts that element's sites, in the structure's order.", "The values with spin–orbit coupling rest on a further run, with no atom moved and the spins started along c. All the others leave it out.", "Moments that are too large can reverse the polarisation's sign, as they do in iron.", "r²SCAN puts the magnetic metals Cr, Fe and Co too low in energy beside many of their compounds, so one that has been made can seem unstable, most of all where that element is among its competing phases.", "In our tests r²SCAN made most magnetic metals' net moments too large, a few by over half. A weak moment can be several times too large, and even a large one may not be real."], "caution": "Some of these results are doubtful; see the notes after them.", "values": {"magnetic_order": "ferrimagnetic", "kind_of_order_is_decided_in_this_method": true, "net_moment_μB_per_formula_unit": 15.83, "magnetisation_T": 1.09, "site_moments_μB": {"Mo": -0.97, "Fe1": 3.27, "Fe2": 3.26, "Fe3": 3.14, "Pt1": 0.23, "Pt2": 0.28}, "spin_polarisation_at_fermi_level_percent": -24, "with_spin_orbit": {"sizes_of_spin_moments_μB": {"Mo": 0.94, "Fe": {"from": 3.13, "to": 3.26}, "Pt": 0.26}, "net_spin_moment_μB_per_formula_unit": 15.83}, "without_it_on_the_same_k_points": {"sizes_of_spin_moments_μB": {"Mo": 0.99, "Fe": {"from": 3.14, "to": 3.27}, "Pt": 0.26}, "net_spin_moment_μB_per_formula_unit": 15.82}, "list_of_orders": [{"order": "parallel spins on Fe1, Fe2 and Fe3 with Mo opposed", "energy_meV_per_magnetic_atom": 0}, {"order": "spins opposed in none of the Fe1–Fe2 pairs at 2.71 Å, none of the Fe2–Fe3 pairs at 2.74 Å, half at 3.81 Å and none of the Fe3–Fe3 pairs at 3.87 Å", "energy_meV_per_magnetic_atom": 33}, {"order": "spins opposed in none of the Fe1–Fe2 pairs at 2.71 Å, none of the Fe2–Fe3 pairs at 2.74 Å, all at 3.81 Å and none of the Fe3–Fe3 pairs at 3.87 Å", "energy_meV_per_magnetic_atom": 54}, {"order": "spins opposed in all of the Fe1–Fe2 pairs at 2.71 Å, all of the Fe2–Fe3 pairs at 2.74 Å, all at 3.81 Å and none of the Fe3–Fe3 pairs at 3.87 Å", "energy_meV_per_magnetic_atom": 117}]}, "structure": {"cell": {"a": 3.84, "b": 7.624, "c": 11.577}, "sites": [["Mo", "2a", 0, 0, 0], ["Fe", "2d", 0.5, 0, 0.5], ["Fe", "4i", 0, 0, 0.3351], ["Fe", "4j", 0.5, 0, 0.1668], ["Pt", "4h", 0, 0.2496, 0.5], ["Pt", "8l", 0, 0.2495, 0.1674]], "relaxed_in": "r²SCAN", "starting_structure": "a calculated one from the Alexandria database"}, "ground_state": {"method": "r²SCAN", "program": "dft", "energy_above_hull_meV_per_atom": 28}, "notes_on_the_results": {"notes": ["By their coarse meshes of k-points, the list's energies can be several meV off.", "The polarisation is averaged over about 0.1 eV, and is negative since it favours the minority spin.", "This is the lowest state found from 24 collinear starts. The list's distances and energies, per Fe, are from rougher runs with fewer k-points, on the structure relaxed from parallel spins. With the two compared states relaxed and with the full k-points, the best other state of short period whose large spins aren't parallel (spins opposed in none of the Fe1–Fe2 pairs at 2.71 Å, none of Fe2–Fe3 at 2.74 Å, all at 3.81 Å and none of Fe3–Fe3 at 3.87 Å) lies 51 meV per Fe higher. An order that turns over less often, as with two layers up and two down, or unevenly, as with one spin in four, lies closer to parallel spins, at +33 meV per Fe in the rougher runs, but isn't counted as the best other state. The list leaves out further states, from +58 up."]}}